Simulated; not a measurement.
{"material": "Tb on ZnO(000-1)", "family": "contacts to zinc oxide and gallium oxide", "design": {"semiconductor": "ZnO", "face": "(000-1)", "contact": "Tb"}, "method": "Our DFT code. The contact is strained by up to 7% to fit the semiconductor's face, in up to eight orientations. For each, the learned potential PET-MAD searches where the two crystals end and how their outer atoms lie. Cells are ranked by its interface energy plus its energy for straining 1 nm of the contact. The lowest four, of those within 0.4 J/m² of the lowest, are relaxed in r²SCAN with PAW at 480 eV. Each alternates semiconductor and contact, with no vacuum and two interfaces, which are searched separately. Unless the face is polar, its barrier is the mean of the two. The electrostatic potential in the semiconductor's middle places the bulk's HSE06 band edges against r²SCAN's Fermi level, and the result is the mean over the cells. A cell's k-mesh is shifted to leave out the zone's centre and its other high-symmetry points, so that r²SCAN's narrow gap holds the Fermi level back less. VASP supplied the edges' small steps from the k-mesh to the true extrema, and the valence edge's rise by spin–orbit coupling.", "check_against_measurements": {"summary": "This method failed its comparison with measurements on such contacts. Against published electron barriers of 28 contacts on ZnO and β-Ga₂O₃, it was 0.57 eV off (root mean square), and 0.28 eV too low on average. The difference between two contacts was 0.75 eV off, which is worse than the 0.25 eV of predicting none, as it makes barriers vary with the metal far more than measured ones do. Compounds and interface energies are unchecked. That comparison came before the search was made to favour stoichiometric faces, and a rerun of most of its cases was still worse than predicting none. The calculated gaps of ZnO and β-Ga₂O₃ are only 2.50 and 4.19 eV, against a measured 3.35 (as quoted in Allen's thesis, University of Canterbury, 2008) and 4.88 (as quoted by Mock et al., Physical Review B 96, 245205, 2017), so hole barriers are probably too low. So these values are this method's, and aren't known to be a real contact's.", "properties": {}}, "known_limit": "Where our DFT code holds a lanthanide's 4f shell in the core, it uses pslibrary's PAW files with an added f projector. That projector was set by agreement with VASP, so a repeat in VASP isn't wholly independent.", "no_result": "1 of its 1 cells gave no result, as their electrons didn't reach self-consistency, their distances or energies were impossible, or their runs were lost.", "run_times": ["structure search with the learned potential PET-MAD (90 atoms): 495 s on 16 vCPUs (AMD EPYC).", "r²SCAN relaxation in our DFT code (90 atoms): 55 s on 16 vCPUs (AMD EPYC).", "r²SCAN single point in our DFT code (90 atoms): 398 s on 16 vCPUs (AMD EPYC)."]}